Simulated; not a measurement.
{"formula": "Y2Zn3Ga5", "space_group": "Ibam", "property": "orbital make-up of the electronic states", "method": {"name": "r²SCAN, with Löwdin's projections of the states", "program": "our DFT code", "known_error": "In our tests on 61 crystals, our DFT code and VASP agreed within 0.05 eV on a centre and 1 point on a share nine times in ten, but another choice of orbitals often changes a share by 10 to 60% of itself, and typically moves a centre by 0.1 eV, or by 0.3 for an early metal's d and 0.7 for a metal's p."}, "notes": ["Our DFT code projects the states on free atoms' orbitals, made orthogonal by Löwdin's method, and our own script averages over energy, so counts and shares are approximate.", "A shell's centre is the mean energy of the middle 80% of its filled states, over all its element's atoms, and its marks are the means around their 10% and 90% points. Its count includes its share of the bonds, so a formally empty shell has one too.", "In our tests against measurement (in arXiv:1505.05245 and arXiv:2007.11150), r²SCAN put the d states of Zn and Cd 1.6 to 3.2 eV too high.", "Energies are from the Fermi level, and states are counted down to −17 eV. A shell may have gaps between its marks, so its centre is a mean and needn't be a level. Weight in a distant band can pull a mark far out, and the centre too.", "Densities of states are of both spins, and are converged to about 5%, except beside narrow peaks and in dips. Those at the Fermi level are averaged over about 0.1 eV, so beside a steep edge they take in its tail.", "The rest of the states lies in shells that aren't named, such as most elements' outer s, or in no orbital, as between the atoms. Most metals' empty p shells aren't projected on, so their neighbours' counts and shares take in part of that weight.", "The d shell of Y is wide enough to take in part of the neighbours' states, so its weight in the filled states and at the Fermi level can be too high."], "structure": {"cell": {"a": 10.672, "b": 11.658, "c": 5.822}, "sites": [["Y", "8j", 0.2482, 0.3748, 0], ["Zn", "4a", 0, 0, 0.25], ["Zn", "8j", 0.1352, 0.6266, 0], ["Ga", "4b", 0.5, 0, 0.25], ["Ga", "8g", 0, 0.2467, 0.25], ["Ga", "8j", 0.1421, 0.1206, 0]], "relaxed_in": "r²SCAN", "starting_structure": "a calculated one from the Alexandria database"}, "values": {"filled_shells": {"Y 4d": {"electrons_per_atom": 2.3, "centre_eV": -2.68, "lower_mark_eV": -7.4, "upper_mark_eV": -0.6}, "Zn 3d": {"electrons_per_atom": 9.9, "centre_eV": -8.13, "lower_mark_eV": -8.5, "upper_mark_eV": -7.7}, "Ga 4s": {"electrons_per_atom": 1.2, "centre_eV": -7.22, "lower_mark_eV": -10.5, "upper_mark_eV": -2.8}, "Ga 4p": {"electrons_per_atom": 2.6, "centre_eV": -3.75, "lower_mark_eV": -8.5, "upper_mark_eV": -1.1}}, "states_at_the_fermi_level_per_eV_per_atom": 0.24, "mean_states_per_eV_per_atom_in_ranges_from_the_fermi_level": {"−1.5 to 0 eV": 0.28, "−0.3 to 0 eV": 0.19, "0 to 0.3 eV": 0.22, "0 to 1.5 eV": 0.36}, "shares_at_the_fermi_level_percent": {"Y 4d": 38, "Ga 4p": 36, "Ga 4s": 13, "Zn 3d": 1, "the rest": 12}, "states_at_the_fermi_level_per_eV_per_atom_of_its_element": {"Y 4d": 0.45, "Zn 3d": 0.011, "Ga 4s": 0.061, "Ga 4p": 0.17}}, "ground_state": {"method": "r²SCAN", "program": "our DFT code", "energy_above_hull_meV_per_atom": 23, "magnetic_order": "none"}, "notes_on_the_results": {"notes": ["Within 1.5 eV of the Fermi level the density of states, per eV and atom and averaged over about 0.1 eV, is highest (0.55) at the upper end of that range. Within 1.5 eV of the Fermi level it is lowest (0.18) at −0.25 eV."]}, "run_times": {"this_property": ["Our DFT code, r²SCAN single point with density of states (20 atoms, 7×7×7 k-mesh, 13×13×13 k-mesh for the density of states): 3.7 min on 16 vCPUs (Intel Xeon)."]}}